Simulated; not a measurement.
{"formula": "CuAlBr4", "space_group": "P-42c", "property": "point defect", "of": {"defect": "Mg on Cu's site"}, "method": {"name": "r²SCAN+rVV10 supercell at one k-point, searched from several starting structures in PBEsol, corrected for its size, and set against HSE06's band edges", "program": "VASP 6.6.1, with our DFT code for the band edges and the permittivity, and pydefect 0.10.1 for the correction"}, "notes": ["Charges from +1 to −1 were calculated, in a supercell of 48 atoms whose images lie 11.2 Å apart. There, at one mean-value k-point, away from Γ, VASP relaxed eleven defect structures with PBEsol, and then, with r²SCAN+rVV10, the best at each charge that the defect held. A relaxation stops, often at its first step in the second functional, once it is predicted to gain under 4 meV more in the first or 8 meV in the second, and that gain is counted. One that runs out of steps may have up to 50 meV left. The size correction (after Kumagai and Oba) uses a static permittivity of 4.6 to 5.6 by axis.", "The remaining notes are on the crystal's structure and ground state.", "r²SCAN+rVV10 puts Cu's and Ag's filled d levels too high, so such a compound's gap is typically 1 to 2 eV too narrow, and can close."], "caution": "Some of these results are doubtful; see the notes after them.", "structure": {"cell": {"a": 5.617, "c": 10.573}, "sites": [["Cu", "2e", 0, 0, 0], ["Al", "2b", 0.5, 0, 0.25], ["Br", "8n", 0.2479, 0.265, 0.6267]], "relaxed_in": "r²SCAN+rVV10", "starting_structure": "a measured one from the Crystallography Open Database"}, "values": {"host_band_gap_eV": 3.99, "stable_charges": null, "transition_levels": [{"charges": "+1/0", "above_valence_band_eV": null, "below_conduction_band_eV": null}, {"charges": "0/-1", "above_valence_band_eV": null, "below_conduction_band_eV": null}], "formation_energy_with_fermi_level_at_valence_band_top_eV": {"+1": -0.12, "0": null, "-1": 6.11}, "formation_energy_with_fermi_level_in_mid_gap_eV": null, "growth_for_these_energies": {"chemical_potentials_from_elements_at_0_K_eV": {"Mg": -3.58, "Cu": 0.0}, "in_equilibrium_with": ["elemental Cu", "solid AlBr₃ (structure by analogy)", "solid MgAl₂Br₈ (structure by analogy)"]}, "unpaired_electrons": {"+1": 0, "0": 1, "-1": 0}}, "ground_state": {"method": "r²SCAN+rVV10", "program": "our DFT code", "energy_above_hull_meV_per_atom": 0, "magnetic_order": "none"}, "notes_on_the_results": {"notes": ["Aligned by the mean electrostatic potential, HSE06's valence-band top lies 1.06 eV below r²SCAN+rVV10's, and its conduction-band bottom 0.22 eV above r²SCAN+rVV10's, whose gap is 2.70 eV with the supercell's settings. Unless it is said below, a deep level stays put while those edges move, so its depth changes by that edge's shift.", "The charges' crossing (+1/−1) lies 3.12 eV above the valence-band top.", "At a charge of +1, it has 4 Br at 2.50 Å, where Cu had 4 Br at 2.44 Å. At a charge of −1, it has 4 Br at 2.42 to 2.82 Å and 1 Al at 2.66 Å, where Cu had 4 Br at 2.44 Å, and lies 0.8 Å off the site, and one Br atom has moved 1.2 Å off its site. At a charge of 0 the defect has the localised electron. 26% of its orbital is on one Br, with 22% on one Al and 28% in all on two more Br, up to 4.6 Å away. The first Br's bond to Al, of 2.38 Å, lengthens by 0.21 Å, and its bond to Mg, of 2.49 Å, shortens by 0.02 Å. The angle between those two bonds closes from 108° to 73°.", "By these energies the crystal can't form from Br₂ at 1000 K and 1 bar (−1.08 eV for Br), so the growth that needs the least of that gas is taken, whether or not it is the best.", "The following capture's numbers are only for information, and aren't settled, since the energy of one of its two charges isn't. At a charge of 0 the defect can capture a hole from the valence-band top, which frees 2.83 eV. The atoms then move, by 8.6 amu^½ Å in mass-weighted distance, and give 1.66 eV to phonons, so the emission peaks at 1.16 eV. Of that relaxation, 0.14 eV is the correction for the cell's size, mostly for the ions' polarisation beyond it. The motion and its forces are only those within the cell. By the forces that set off that motion, the phonons' mean energy is 23 meV, and so the Huang–Rhys factor is 73. That makes the band 0.46 eV wide at half its height in the cold, and 0.71 eV at 300 K. The two states' parabolas cross 0.20 eV up, which is the classical barrier to capture without light. Any error in HSE06's gap passes into these energies.", "At a charge of 0 the electron is loosely trapped. In our tests such ones came out up to 1.1 eV deeper than in HSE06, so that charge's energy and levels aren't settled. That charge may be the lowest in mid-gap, so the energy there isn't settled.", "These numbers aren't settled, and are only for information. The charges that came out stable are +1, 0 and −1. With the Fermi level at the valence-band top, the formation energy came out at 2.70 eV at a charge of 0. A localised carrier's energy is from an orbital of the distorted cell without it, and moves with its band edge from r²SCAN to HSE06. Counted from the valence-band top, the runs put the level (+1/0) at 2.83 eV and the level (0/−1) at 3.41 eV. In mid-gap the formation energy came out at 1.87 eV.", "With the Fermi level less than 0.12 eV above the valence-band top its energy is below zero, so it would form until it had pushed the Fermi level back.", "Only the nearest neighbours are listed, so longer bonds may be left out. HSE06 often makes so wide a gap too narrow, by a few tenths of an eV or, in the widest, by over 2 eV, so levels may lie further from one edge or both than is given, and one just inside the true gap may be missed. The edges' error also passes into the formation energies of charged states, and of those with a shallow or localised carrier."], "on_the_method": {"known_error": "Twenty donors' levels were 0.15 eV from measured ones on average, but the seven deeper than 0.1 eV were 0.4 off and the worst 1.4; formation energies were 0.5 eV off for Schottky and Frenkel pairs, nearly all in halides, and a like calculation of neutral oxygen vacancies was 0.8 eV off."}}, "run_times": {"this_property": ["Our DFT code, r²SCAN single point, 2 runs (12 atoms): 8 s (36 k-points) and 15 s (128 k-points) on 4 vCPUs (AMD EPYC).", "Our DFT code, r²SCAN single point with band energies, 3 runs (12 atoms): from 6 s (36 k-points, bands at 6 k-points) to 17 s (36 k-points, bands at 43 k-points) on 4 vCPUs (AMD EPYC), summing to 37 s.", "Our DFT code, HSE06 single point with band energies (12 atoms, 32 k-points, bands at 1 k-point): 52 s on 16 vCPUs (AMD EPYC).", "Our DFT code, r²SCAN DFPT Γ-point phonons, permittivity and Born charges with their ground state (12 atoms, 75 k-points, further k-points of its own for the field's response): 38 s on 16 vCPUs (AMD EPYC).", "pydefect, finite-size charge corrections, 14 runs: 1 to 2 s each on 4 vCPUs (AMD EPYC), summing to 25 s.", "Its runs, timed or not, include those on the perfect crystal, and any on an element, but not those behind its hull of competing phases."]}}